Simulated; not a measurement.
{"formula": "CuIrF6", "space_group": "C2/c", "property": "electric field gradients and quadrupole couplings", "method": {"name": "r²SCAN+U (U = 3 eV on Cu)", "program": "dft", "known_error": "These runs use the DFT code's usual PAW data, as the ground state did."}, "notes": ["The gradients are for atoms at rest. Vzz is the tensor's principal value of largest size. A coupling is the size of eQVzz/h, for the isotope's tabulated quadrupole moment Q (Stone, IAEA, INDC(NDS)-0833, 2021). A site's number counts its element's sites in the structure's order.", "Spin–orbit coupling is left out, which can move the gradients at and beside Ir. In our tests it moved some heavy elements' by next to nothing, and Bi's in Bi₂Se₃ by over half.", "The gradients are those of the magnetic state, whose order, uneven filling of the orbitals or slight distortion can give a site a gradient or an asymmetry that the structure's symmetry forbids. Where it makes a site's atoms differ, the largest is given. An NQR line leaves out the hyperfine field of that order, which would split it.", "The gradient at Ir depends on how its open d shell is filled, which spin–orbit coupling, left out here, can change. In our tests on four salts of Fe with nearly degenerate d orbitals, the splittings were mostly 1.6 to 3 times too large.", "The remaining notes are on the crystal's structure and ground state.", "The magnetic orders were compared without spin–orbit coupling, which is strong on Ir, and can change which is lowest.", "r²SCAN+U can choose the wrong magnetic order, or give one to a crystal that really has none.", "Where Cu is beyond divalent, the gap and the moments can be false: r²SCAN with a U gave both to LaCuO₃, whose films are paramagnetic metals (Wang et al., arXiv:2504.07369, 2025).", "With a U, an order of the d orbitals can distort a crystal far more than it really does."], "caution": "The crystal's structure or ground state is in some doubt; see the notes after the results.", "values": {"sites": {"Cu": {"Vzz_1e21_V_per_m2": 26.5, "asymmetry": 0.12, "isotope": "63Cu", "quadrupole_coupling_size_MHz": 141, "highest_NQR_line_MHz": 70.7}, "Ir": {"Vzz_1e21_V_per_m2": -33.9, "asymmetry": 0.1, "Vzz_axis": "towards a neighbouring F", "isotope": "191Ir", "quadrupole_coupling_size_MHz": 670, "highest_NQR_line_MHz": 335}, "F1": {"Vzz_1e21_V_per_m2": 17.6, "asymmetry": 0.47}, "F2": {"Vzz_1e21_V_per_m2": 18.6, "asymmetry": 0.45}, "F3": {"Vzz_1e21_V_per_m2": 18.1, "asymmetry": 0.25}}}, "structure": {"cell": {"a": 4.87, "b": 8.566, "c": 9.327, "beta": 93.63}, "sites": [["Cu", "4e", 0, 0.3413, 0.25], ["Ir", "4a", 0, 0, 0], ["F", "8f", 0.1589, 0.1578, 0.1263], ["F", "8f", 0.178, 0.1633, 0.6252], ["F", "8f", 0.1859, 0.493, 0.1147]], "relaxed_in": "r²SCAN+U (U = 3 eV on Cu)", "starting_structure": "a calculated one from the Alexandria database"}, "ground_state": {"method": "r²SCAN+U", "program": "dft", "energy_above_hull_meV_per_atom": 0, "magnetic_order": "antiferromagnetic"}, "notes_on_the_results": {"notes": ["Among the atoms of Ir, Vzz lies along 2 different directions.", "By Löwdin's projections in the DFT code, Ir's d orbitals hold 6.68 electrons, and dxy + dx²−y² − (dxz + dyz)/2 − dz² is −0.61, with z along the axis of Vzz. These counts move charge from anions to cations, so they compare only between sites with like neighbours, and to about 0.03 electron. A positive imbalance makes Vzz more positive, but uneven p orbitals, which aren't counted, often outweigh it.", "The gradient at Ir is less sure than the known error says.", "The remaining notes are on the crystal's structure and ground state.", "The crystal's relaxation began in space group P-31c with 16 atoms in the primitive cell, and didn't keep that symmetry.", "The electrons with a U may settle in several states, and this is the lowest that a search found in this cell.", "The crystal has moments on Ir, which has no U, and in our tests on such compounds the gap in r²SCAN+U was typically a third of HSE06's.", "We don't give the band gap with spin–orbit coupling, which is in doubt."]}, "run_times": {"this_property": ["r²SCAN+U single point with electric field gradients (32 atoms, 120 k-points, spin-polarised): 86 s on 16 vCPUs (Intel Xeon).", "r²SCAN+U single point (32 atoms, 120 k-points, spin-polarised): 66 s on 16 vCPUs (AMD EPYC).", "Together these used 41 vCPU-minutes."]}}